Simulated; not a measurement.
{"formula": "CdGaF5·7H2O", "space_group": "P-1", "property": "relaxed structure and formation energy", "method": {"name": "r²SCAN+rVV10", "program": "dft", "known_error": "On molecular and organic crystals with hydrogen in our tests, none with a Hubbard U, it put 14 formation energies 0.1 eV per atom below their measured enthalpies, and made volumes 5% too small, on average. Its competing phases and elements may have used any of our builds. Put on one zero, their energies agreed within 0.13 meV per atom in nine of ten, but about one magnetic run in fifty ended in another state."}, "notes": ["The hull is built from a list of measured and predicted phases of these elements, in the same method. Most of those were relaxed by a learned potential and then loosely by DFT, which in a few left the potential's cell as it was.", "The formation energy leaves out zero-point energy, which matters with so much hydrogen.", "The cohesive energy is relative to free atoms, and not to free molecules.", "A label such as O1 counts that element's sites, in the structure's order.", "Our list of phases has no other structure of this formula, so none was compared.", "In a crystal of molecules, the gap in r²SCAN+rVV10 was typically 35 to 45% narrower than by G₀W₀ in our tests."], "values": {"formation_energy_eV_per_atom": -1.505, "energy_above_hull_meV_per_atom": 0, "cohesive_energy_eV_per_atom": 3.7, "band_gap_eV": 5.2, "gap_is_direct": true, "least_direct_gap_eV": 5.2, "density_g_per_cm3": 2.72, "volume_Å3_per_atom": 8.78, "magnetic_order": "none", "dimensions_of_bonding": 0, "is_polar": false, "nearest_neighbours_Å": {"O–H": 0.97, "H–F": 1.63, "Ga–F": 1.87, "Cd–O": 2.24}, "neighbours": {"Cd": "6 O at 2.24 to 2.33 Å [CdO₆ octahedron, angles 84 to 99°]", "Ga": "5 F at 1.87 to 1.92 Å and 1 O at 1.99 Å [GaF₅O octahedron, angles 87 to 94°]", "O1, O2, O3, O4, O5 and O7": "2 H at 0.97 to 0.98 Å (105 to 108° apart) and 1 Cd at 2.24 to 2.33 Å", "O6": "2 H at 0.99 Å (108° apart) and 1 Ga at 1.99 Å", "H1, H2, H3, H5, H7, H8, H9, H10, H11 and H13": "1 O at 0.98 to 0.99 Å, facing 1 F at 1.63 to 1.71 Å (O–H···F 164 to 178°)", "H4 and H12": "1 O at 0.97 Å, facing 1 F at 1.81 to 1.92 Å (O–H···F 166 to 178°)", "H6 and H14": "1 O at 0.98 Å, facing 1 O at 1.75 Å (O–H···O 172 to 174°)", "F1 and F2": "1 H at 1.64 to 1.65 Å (bonded to another atom) and 1 Ga at 1.89 to 1.92 Å", "F3, F4 and F5": "2 H at 1.63 to 1.67 Å (bonded to other atoms) and 1 Ga at 1.87 to 1.90 Å"}, "lowest_mixture_of_other_formulas": [{"formula": "GaF3·3H2O", "space_group": "R3m", "share_of_atoms": 0.464, "formation_energy_eV_per_atom": -1.67, "structure_is_by_analogy": true}, {"formula": "H2O", "space_group": "R-3", "share_of_atoms": 0.429, "formation_energy_eV_per_atom": -1.067, "structure_is_from": "the Materials Project"}, {"formula": "CdF2", "space_group": "Fm-3m", "share_of_atoms": 0.107, "formation_energy_eV_per_atom": -2.529, "structure_is_from": "the Materials Project"}], "energy_above_that_mixture_meV_per_atom": -1}, "measured": ["Measured at an unlisted temperature: a = 5.949 Å, b = 9.362 Å, c = 10.033 Å, α = 107.45°, β = 102.43° and γ = 94.70° (Bukvetskii et al., Koordinatsionnaya Khimiya 3, 926, 1977; COD 1541676). The relaxed volume is 4.4% smaller. In the measured cell, the relaxed fractional coordinates put every atom but H within 0.24 Å of its measured place, and every H within 0.37 Å. A measured place of H is often rough, above all where it was found with X-rays, which hardly see H and put it too near the atom that it is bonded to.", "Measured on CdGaF5(H2O)7 (phase not stated): density 2.79 g/cm³ (298 K)."], "structure": {"cell": {"a": 5.809, "b": 9.279, "c": 9.827, "alpha": 106.4, "beta": 101.6, "gamma": 95.22}, "sites": [["Cd", "2i", 0.0857, 0.3236, 0.254], ["Ga", "2i", 0.4504, 0.1785, 0.7543], ["O", "2i", 0.0222, 0.7562, 0.5613], ["O", "2i", 0.1216, 0.9012, 0.894], ["O", "2i", 0.1529, 0.392, 0.0621], ["O", "2i", 0.2686, 0.5392, 0.4352], ["O", "2i", 0.2761, 0.5885, 0.7947], ["O", "2i", 0.2641, 0.8266, 0.3286], ["O", "2i", 0.4319, 0.23, 0.2961], ["H", "2i", 0.1155, 0.8572, 0.5839], ["H", "2i", 0.1218, 0.2524, 0.5148], ["H", "2i", 0.1085, 0.8294, 0.2677], ["H", "2i", 0.137, 0.9963, 0.8709], ["H", "2i", 0.1779, 0.316, 0.977], ["H", "2i", 0.1813, 0.6213, 0.4741], ["H", "2i", 0.2433, 0.4899, 0.071], ["H", "2i", 0.2402, 0.9166, 0.9852], ["H", "2i", 0.2878, 0.9067, 0.423], ["H", "2i", 0.2985, 0.4837, 0.7484], ["H", "2i", 0.3306, 0.6103, 0.9009], ["H", "2i", 0.412, 0.5907, 0.422], ["H", "2i", 0.4287, 0.1241, 0.2381], ["H", "2i", 0.4538, 0.7089, 0.7347], ["F", "2i", 0.1635, 0.1699, 0.8222], ["F", "2i", 0.289, 0.0159, 0.5869], ["F", "2i", 0.3524, 0.3175, 0.6525], ["F", "2i", 0.4077, 0.6523, 0.0829], ["F", "2i", 0.4345, 0.9509, 0.1419]], "relaxed_in": "r²SCAN+rVV10", "before_relaxation": {"source": "a measured one from the Crystallography Open Database", "space_group": "P-1", "cell": {"a": 5.949, "b": 9.362, "c": 10.033, "alpha": 107.45, "beta": 102.43, "gamma": 94.7}, "sites": [["Cd", "2i", 0.0734, 0.3179, 0.2473], ["Ga", "2i", 0.4391, 0.1799, 0.751], ["O", "2i", 0.0127, 0.7608, 0.5684], ["O", "2i", 0.1341, 0.9044, 0.9065], ["O", "2i", 0.1667, 0.3916, 0.0708], ["O", "2i", 0.2576, 0.5392, 0.4221], ["O", "2i", 0.2737, 0.5891, 0.7999], ["O", "2i", 0.276, 0.8415, 0.3271], ["O", "2i", 0.4183, 0.2318, 0.2851], ["H", "2i", 0.072, 0.832, 0.571], ["H", "2i", 0.111, 0.252, 0.498], ["H", "2i", 0.148, 0.835, 0.283], ["H", "2i", 0.158, 0.968, 0.886], ["H", "2i", 0.168, 0.321, 0.98], ["H", "2i", 0.19, 0.614, 0.466], ["H", "2i", 0.215, 0.471, 0.072], ["H", "2i", 0.241, 0.911, 0.988], ["H", "2i", 0.288, 0.899, 0.405], ["H", "2i", 0.294, 0.505, 0.755], ["H", "2i", 0.321, 0.607, 0.894], ["H", "2i", 0.378, 0.586, 0.414], ["H", "2i", 0.421, 0.141, 0.245], ["H", "2i", 0.49, 0.729, 0.75], ["F", "2i", 0.164, 0.1927, 0.8162], ["F", "2i", 0.2795, 0.018, 0.5859], ["F", "2i", 0.3628, 0.3186, 0.6506], ["F", "2i", 0.3935, 0.6584, 0.0887], ["F", "2i", 0.473, 0.954, 0.1495]]}}, "notes_on_the_results": {"notes": ["DFT reaches this structure both by itself and after a learned potential has taken the relaxation's first steps. No distortion of lower symmetry was looked for, except any that an order of spins or orbitals brings, so the crystal may be unstable against one.", "The strongest bonds, judged by their lengths, form separate CdO₆H₁₂ and GaOH₂F₅ groups, and the shortest contact between those is H–F at 1.63 Å. Between atoms other than H it is O–F at 2.59 Å.", "The formation energy is relative to hcp Cd, α-Ga, O₂ molecules, H₂ molecules and F₂ molecules.", "The relaxed crystal is itself among the listed phases, one from the Materials Project, and the Materials Project or the COD lists a sample in its space group.", "No moments survive from a start with parallel spins.", "The band gap is direct, at Γ."]}, "run_times": {"relaxation_and_ground_state": ["The learned potential PET-MAD, first guess at the structure, which DFT may not use (56 atoms): 17 s on 4 vCPUs (Intel Xeon).", "r²SCAN+rVV10 single point, 2 runs (56 atoms, 24 k-points, spin-polarised): 22 to 33 s each on 16 vCPUs (Intel Xeon).", "r²SCAN+rVV10 relaxation, 4 runs (56 atoms): from 9 s (16 k-points, 5 steps) to 35 s (96 k-points, 2 steps) on 16 vCPUs, summing to 1.7 min.", "r²SCAN+rVV10 single point with band energies, 2 runs (56 atoms, 24 k-points): 14 s (bands at 22 k-points) and 31 s (bands at 84 k-points) on 16 vCPUs (Intel Xeon).", "Together these used 55 vCPU-minutes."]}}